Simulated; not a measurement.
{"formula": "CaMg2WN4", "space_group": "Pmn2_1", "property": "lattice thermal conductivity", "of": {"temperature_K": 300}, "method": {"name": "the phonons' Boltzmann equation with three-phonon, four-phonon and isotope scattering, and wave-like tunnelling between branches, on forces from r²SCAN", "program": "The DFT code, phono3py 4.13 and FourPhonon 1.3, with our own scripts for the force constants", "known_error": "In our test of r²SCAN near 300 K on 44 crystals that are bonded in three dimensions, it lay typically 13% above single crystals' measured values and 50% above polycrystals', and one in ten was off by a factor of 2."}, "notes": ["Ca and Mg are ordered here on sites with like surroundings, over which a real sample may mix them at random. The conductivity is the ordered model's. Scattering by disorder is left out, so the disordered alloy's may be several times lower, above all where it mixes unlike masses.", "The conductivity is a mean over directions, for the perfect lattice as it is at 0 K, whether or not that survives to this temperature.", "The force constants were fitted to the forces in 86 randomly displaced supercells, with Born charges found by perturbation theory with r²SCAN.", "The strongest bonds set the cubic forces' share, which says little of a loosely held atom.", "The carriers' medians are weighted by the heat that each mode carries, and that of the free path needn't be the product of the other two. These medians follow whichever modes still carry the heat, so more scattering can raise them.", "Branches are counted from the lowest at each wavevector.", "The phonons' mesh has 441 wavevectors, and a listed mode's share of the heat is that of all its equivalent wavevectors together. The modes nearest Γ also stand for the longer waves that the mesh misses, so their shares, and those of the lowest frequencies, depend on the mesh.", "Tunnelling between branches is in the conductivity, and is left out of the shares of the heat and of the medians.", "The grains' walls are taken to scatter every phonon. The values by axis within one grain include tunnelling.", "An element's sites are numbered in the order in which the structure lists them.", "Wavevectors q are in the reciprocal axes of the conventional cell.", "The values leave out spin–orbit coupling.", "The remaining notes are on the crystal's structure and ground state.", "The gap in r²SCAN is typically 20 to 30% too narrow, by our tests."], "structure": {"cell": {"a": 7.197, "b": 5.845, "c": 5.335}, "sites": [["Ca", "2a", 0, 0.1694, 0], ["Mg", "4b", 0.2469, 0.3308, 0.4832], ["W", "2a", 0, 0.8134, 0.474], ["N", "2a", 0, 0.1323, 0.5401], ["N", "2a", 0, 0.7845, 0.1272], ["N", "4b", 0.2122, 0.6686, 0.5949]], "relaxed_in": "r²SCAN", "starting_structure": "a calculated one from the Alexandria database"}, "values": {"conductivity_W_per_m_K": 17, "conductivity_by_axis_W_per_m_K": {"a": 22, "b": 13, "c": 17}, "isotopically_pure_conductivity_W_per_m_K": 18, "conductivity_in_100_nm_grains_W_per_m_K": 8.3, "conductivity_by_axis_within_one_100_nm_grain_W_per_m_K": {"a": 10, "b": 5.7, "c": 9.1}, "frequency_below_which_heat_is_carried_in_100_nm_grains_cm-1": {"50%": 93, "90%": 247}, "percent_of_heat_by_the_lowest_three_branches_in_100_nm_grains": 58, "lattice_thermal_diffusivity_mm2_per_s": 8.0, "isochoric_heat_capacity_MJ_per_m3_K": 2.15, "heat_carriers": {"median_free_path_nm": 110, "median_speed_km_per_s": 3.3, "median_lifetime_ps": 29, "percent_of_heat_capacity_that_carries_half_the_heat": 0.86}, "frequency_below_which_heat_is_carried_cm-1": {"50%": 61, "90%": 181}, "percent_of_heat_by_frequency_cm-1": {"0 to 25": 4, "25 to 50": 32, "50 to 75": 23, "75 to 100": 17, "100 to 125": 7, "125 to 150": 3, "150 to 175": 3, "175 to 200": 2, "200 to 225": 2, "225 to 250": 1, "over 250": 5}, "percent_of_heat_by_branch": {"1": 25, "2": 32, "3": 21, "4": 4, "5": 4, "6": 1, "7 to 48": 13}, "modes_that_carry_the_most_heat": [{"branch": 2, "at": "q = (1/7, 0, 0)", "equivalent_wavevectors": 2, "frequency_cm-1": 26, "speed_km_per_s": 4.0, "lifetime_ps": 300, "percent_of_heat": 3.7}, {"branch": 3, "at": "q = (1/7, 0, 0)", "equivalent_wavevectors": 2, "frequency_cm-1": 42, "speed_km_per_s": 6.2, "lifetime_ps": 94, "percent_of_heat": 2.9}, {"branch": 2, "at": "q = (0, 0, 1/9)", "equivalent_wavevectors": 2, "frequency_cm-1": 26, "speed_km_per_s": 3.7, "lifetime_ps": 230, "percent_of_heat": 2.7}, {"branch": 1, "at": "q = (1/7, 0, 0)", "equivalent_wavevectors": 2, "frequency_cm-1": 22, "speed_km_per_s": 3.4, "lifetime_ps": 280, "percent_of_heat": 2.6}, {"branch": 3, "at": "q = (1/7, 1/7, 1/9)", "equivalent_wavevectors": 8, "frequency_cm-1": 78, "speed_km_per_s": 5.8, "lifetime_ps": 26, "percent_of_heat": 2.5}, {"branch": 2, "at": "q = (1/7, 1/7, 0)", "equivalent_wavevectors": 4, "frequency_cm-1": 38, "speed_km_per_s": 3.5, "lifetime_ps": 120, "percent_of_heat": 2.4}, {"branch": 2, "at": "q = (0, 1/7, 0)", "equivalent_wavevectors": 2, "frequency_cm-1": 29, "speed_km_per_s": 3.5, "lifetime_ps": 180, "percent_of_heat": 2.3}, {"branch": 3, "at": "q = (1/7, 0, 1/9)", "equivalent_wavevectors": 4, "frequency_cm-1": 61, "speed_km_per_s": 6.2, "lifetime_ps": 40, "percent_of_heat": 2.2}], "heat_capacity_weighted_anharmonic_linewidth_percent_of_frequency": 0.98, "cubic_forces_at_classical_thermal_displacements_percent_of_harmonic": 15, "four_phonon_percent_of_heat_carrying_phonons_scattering": 3, "tunnelling_percent_of_conductivity": 1}, "ground_state": {"method": "r²SCAN", "program": "dft", "energy_above_hull_meV_per_atom": 1, "magnetic_order": "none"}, "notes_on_the_results": {"notes": ["The conductivity would be 3% higher without four-phonon scattering, and unchanged in the relaxation-time approximation.", "Our own correction for the longest sound waves, which phono3py's mesh samples poorly, gives 15% of the conductivity.", "By the fitted force constants, the lowest optical mode at Γ is 112 cm⁻¹, moving the atoms mostly along a, with 59% of its kinetic energy on W, 23% on Ca and 17% on N (16% on N3); and the lowest mode of the waves that double the cell, at q = (1/2, 1/2, 0), is 76 cm⁻¹, with 57% of its kinetic energy on W, 19% on Ca and 17% on N. A mode can be low because its atoms are heavy, so these shares needn't show which atom is held most loosely.", "A separate calculation of its harmonic spectrum, by frozen waves, found no imaginary mode at its own wavevectors."]}, "run_times": {"this_property": ["Drawing of randomly displaced supercells: 3 s on 4 vCPUs (AMD EPYC).", "r²SCAN single point, 60 runs: from 8 s (80 atoms, 3 k-points) to 18 s (80 atoms, 2×2×2 k-mesh) on 16 vCPUs (AMD EPYC), summing to 12 min.", "r²SCAN single point, 30 runs: from 16 s (48 atoms, 6 k-points) to 28 s (64 atoms, 4 k-points) on 4 vCPUs (AMD EPYC), summing to 12 min.", "r²SCAN DFPT permittivity and Born charges with their ground state (16 atoms, 48 k-points, further k-points of its own for the field's response): 12 s on 16 vCPUs (AMD EPYC).", "phono3py and FourPhonon, phonon Boltzmann transport with three-phonon scattering and randomly sampled four-phonon processes, after a fit of force constants to given forces (16 atoms, 441 three-phonon q-points): 4.2 min on 16 vCPUs (AMD EPYC).", "Together these used 5.1 vCPU-hours."]}}